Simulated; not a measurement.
{"subject": "Diffusion of one Cu adatom on W(110) with Au in a quarter of its top layer", "series": ["Adatoms on W(110) with Au in a quarter of its top layer, in which the adatom changes", "Cu adatoms on W(110), with a solute in a quarter of its top layer, in which the solute changes"], "substrate": "The cell has Au₄W₆₀ and one adatom, in 10.95 × 10.95 Å at 109°, and is 22.2 Å high. It was cut from the bcc crystal (a = 3.162 Å in r²SCAN+rVV10), with close-packed rows along x, and its lowest 32 atoms are held. The added element's arrangement is a chosen model, p(2×2), and wasn't compared with others, such as mixed, clustered or misfitted ones. The clean slab was relaxed in each semilocal method, also from one random shake, which found nothing lower by over 0.02 eV. No other reconstruction was tried, whatever the real face does.", "method": {"r²SCAN+rVV10": "Plane-wave PAW in the DFT code, with a cutoff of 450 eV (the middle of a smooth one), 3 × 3 k-points centred on Γ, Gaussian smearing of 0.15 eV extrapolated to zero, and a dipole correction. Sites and saddles were run without spin, unless a test of each found a lower magnetic state. Each site and saddle is converged to 0.03 eV/Å on DFT's own forces, and each saddle's DFT curvature along its path is negative or nearly zero, unless a doubt says otherwise. Forces had an SCF tolerance of 1e-6 eV an atom, which is looser than the default. Each energy had the default, and the program's search for lower electronic states.", "PBEsol": "Converged in the same way at its own lattice constant (-0.2%), with a cutoff of 420 eV. Its points began at r²SCAN+rVV10's, and it had no search of its own for other sites or paths.", "RPBE": "Converged in the same way at its own lattice constant (+1.1%), with a cutoff of 420 eV. Its points began at r²SCAN+rVV10's, and it had no search of its own for other sites or paths.", "search": "The learned potential PET-MAD-S v1.6.0 and then PET-OMat-S v1.0.0, corrected to this case's 34 r²SCAN+rVV10 points, proposed the structures. From 14 unlike places it found 2 sites and traced 4 paths between sites, and 5 exchanges with one surface atom, of which DFT followed the lowest if it came within about 0.6 eV of the hops. Every energy here is DFT's, but which sites a saddle joins, and the stability of each point in other directions, rest on that corrected potential.", "left_out": "The energies have no zero-point or thermal part, and no spin–orbit coupling. The cell is neutral, and the surface has no defects but those named."}, "known_errors": ["No measurement on a strained, capped, alloyed or partly covered metal was compared. Against 87 measured barriers on flat faces, mostly of metals, r²SCAN+rVV10's median error is 26% (0.08 eV), more often too high than too low, which misses our mark of 20%. Between cases that share an adatom or a substrate and differ by over 0.1 eV, it has the right order in 169 of 186 pairs, with a mean error of 47% of the mean difference. The measurements have errors too, and those of different laboratories sometimes differ severalfold. On the 67 that all three have, the median errors are 25% in r²SCAN+rVV10, 26% in PBEsol and 19% in RPBE.", "Against 26 measured adsorption energies of metal atoms, nearly all on metals, r²SCAN+rVV10's median error is 26% (0.53 eV; always guessing the measured median gives 15%), and it binds too strongly in 21. That misses our mark of 10%.", "A harder search from other starts, begun on another potential, was made for 24 random cases of this sort. It changed none of 31 barriers by over 0.03 eV, and 2 more had a value in only one of the searches. Rearranged structures are only met by chance, and it met one over 0.1 eV below the usual search's lowest in 1 of those cases. In one its lowest site was 1.6 eV (20%) higher.", "In 15 random cases on flat metals, two more layers with a finer k-mesh and more vacuum changed barriers by a mean of 0.01 eV (2% of their mean size) and at most 0.03 eV, and adsorption energies by a mean of 0.04 eV (1% or less of their mean size) and at most 0.14 eV. In 1 case the larger cell gave no barrier. In one more the two cells' lowest sites were unlike structures, 2.8 eV apart.", "In 11 random cases on flat metals, a wider cell changed barriers by a mean of 0.01 eV (3% of their mean size) and at most 0.07 eV, and adsorption energies by a mean of 0.04 eV (1% of their mean size) and at most 0.11 eV. In one more the two cells' lowest sites were unlike structures, 1.1 eV apart."], "meanings": "An adsorption energy is from the clean slab and the free atom, and is negative where the atom binds. A barrier for hopping is the highest saddle on the lowest route that was found from the adatom's lowest site to a copy of it, less that site's energy. A structure counts as rearranged, and not as a site, if an atom of the slab has left its place, or if the adatom lies over 2 Å below where it would touch the slab from above (by covalent radii). In an exchange the adatom takes a surface atom's place, and that atom becomes the adatom. Its barrier also counts from the lowest site.", "energies_eV": {"barrier for hopping, in the easiest direction": {"r²SCAN+rVV10": 0.641, "PBEsol": 0.654, "RPBE": 0.582}, "barrier for exchange with a surface atom": {"r²SCAN+rVV10": 0.465, "PBEsol": 0.531, "RPBE": 0.399}, "adsorption energy": {"r²SCAN+rVV10": -3.951, "PBEsol": -3.903, "RPBE": -3.094}}, "agreement_between_methods": ["The barrier for hopping spans 0.072 eV among these 3 methods, or 12% of their mean size.", "The adsorption energy spans 0.857 eV among these 3 methods, or 23% of their mean size.", "Of the easiest hop and exchange, exchange is lower in r²SCAN+rVV10, PBEsol and RPBE.", "They agree on the sign of each energy that more than one of them gives."], "rates_per_second": {"about": "At 25, 100, 250 and 400 °C, for crossing one copy of that saddle from the site that its barrier counts from, by transition-state theory with no tunnelling or recrossing. Every method takes r²SCAN+rVV10's prefactors, which treat the adatom alone, on a held slab, as a quantum harmonic oscillator. The prefactors haven't been checked against measurements, and an error of 0.1 eV in a barrier changes a rate 49-fold at 25 °C and 5.6-fold at 400 °C.", "hopping, in the easiest direction": {"prefactor": "2.1e12, 2.1e12, 2.1e12, 2.1e12 (from vibrations of 2.3, 3.5 and 5.5 THz at the site, and 3.7 and 5.8 THz across the saddle)", "r²SCAN+rVV10": "3.0e1, 4.6e3, 1.4e6, 3.3e7", "PBEsol": "1.8e1, 3.1e3, 1.0e6, 2.6e7", "RPBE": "3.0e2, 2.9e4, 5.1e6, 9.1e7", "fastest_over_slowest": "16, 9.4, 4.9, 3.5"}, "exchange with a surface atom": {"prefactor": "2.1e12, 2.1e12, 2.1e12, 2.1e12 (assumed to be that for hopping in the easiest direction, so these rates may be tenfold off or more)", "r²SCAN+rVV10": "2.9e4, 1.1e6, 6.9e7, 6.9e8", "PBEsol": "2.2e3, 1.4e5, 1.6e7, 2.2e8", "RPBE": "3.7e5, 8.5e6, 3.0e8, 2.1e9", "fastest_over_slowest": "1.7e2, 61, 19, 9.7"}}, "routes_in_r²SCAN+rVV10": {"barrier for hopping, in the easiest direction": "Routes of this height span the whole plane. On the corrected potential one of them has 2 moves, of 3.0 and 2.5 Å, and advances by (-5.5, 0.0) Å.", "barrier for exchange with a surface atom": "On the corrected potential the Au atom that is pushed out ends 3.1 Å from where the adatom was."}, "sites_and_saddles_in_r²SCAN+rVV10": {"lowest site": {"place": "0.2 Å from a long bridge (the lattice's own site)", "nearest_neighbours_A": "2 W at 2.54, 1 W at 2.72, 1 Au at 2.75", "height_over_the_clean_slab's_outermost_atom_A": 1.45, "most_displaced_atom_of_the_slab": "Au, by 0.16 Å", "adatom's_Bader_charge_e": -0.15, "adatom's_Hirshfeld_moment_muB": 0.0, "change_in_the_work_function_eV": -0.19, "atoms_around_the_adatom_A": "Cu 0.00 0.00 0.00; W -0.76 -1.50 -1.90; W 1.16 1.22 -1.90; W -1.65 1.17 -1.82; Au 1.98 -1.40 -1.30; W 0.21 -0.15 -3.98; Au 0.20 3.79 -1.46; Au -3.50 -1.45 -1.46"}, "saddle of the hop": {"energy_over_the_lowest_site_eV": 0.641, "place": "0.3 Å from a short bridge", "nearest_neighbours_A": "1 W at 2.42, 1 Au at 2.48", "height_over_the_clean_slab's_outermost_atom_A": 1.71, "most_displaced_atom_of_the_slab": "Au, by 0.16 Å", "adatom's_Bader_charge_e": 0.02, "adatom's_Hirshfeld_moment_muB": 0.0, "change_in_the_work_function_eV": -0.27, "adatom's_rough_share_of_the_motion_along_the_path": 0.96, "atoms_around_the_adatom_A": "Cu 0.00 0.00 0.00; W -0.30 1.01 -2.17; Au 0.63 -1.74 -1.65; W 2.41 0.97 -2.07; W -2.10 -1.59 -2.13; W -3.04 0.99 -2.08; Au -1.24 3.55 -1.66"}, "saddle of the exchange": {"energy_over_the_lowest_site_eV": 0.465, "nearest_neighbours_A": "1 Au at 2.43, 1 W at 2.50, 2 W at 2.62", "height_over_the_clean_slab's_outermost_atom_A": 1.08, "most_displaced_atom_of_the_slab": "Au, by 1.65 Å, with its neighbours 1 Cu at 2.43, 3 W at 2.71 Å", "adatom's_Bader_charge_e": -0.2, "adatom's_Hirshfeld_moment_muB": 0.0, "change_in_the_work_function_eV": -0.06, "adatom's_rough_share_of_the_motion_along_the_path": 0.46, "atoms_around_the_adatom_A": "Cu 0.00 0.00 0.00; Au 1.40 1.98 0.12; W -1.16 -1.65 -1.48; W 1.56 -1.49 -1.48; W -1.93 0.98 -1.48; W -0.18 -0.26 -3.59; W 3.39 1.09 -1.48; W -0.10 3.56 -1.48"}, "end of the exchange": {"nearest_neighbours_A": "1 Au at 2.54, 1 W at 2.55, 2 W at 2.63, 2 W at 2.80, 1 W at 2.85, 1 W at 2.90, 2 W at 3.03", "height_over_the_clean_slab's_outermost_atom_A": -0.41, "most_displaced_atom_of_the_slab": "Au, by 2.05 Å, with its neighbours 1 Cu at 2.54, 1 W at 2.65, 2 W at 2.83 Å", "place": "in the place of the atom that it pushed out", "adatom's_Bader_charge_e": -0.25, "adatom's_Hirshfeld_moment_muB": 0.0, "change_in_the_work_function_eV": -0.19, "atoms_around_the_adatom_A": "Cu 0.00 0.00 0.00; Au 0.99 1.40 1.87; W -0.77 -1.09 -2.17; W 1.06 -2.41 -0.03; W -2.62 0.19 -0.03; W -0.69 2.72 0.01; W 2.79 0.26 0.01; W 1.10 1.56 -2.11; W -1.67 -2.37 -0.01; W 1.93 -1.02 -2.10; W -1.61 1.48 -2.10; W 2.08 2.94 0.01"}, "other site 1": {"energy_over_the_lowest_site_eV": 0.057, "place": "a long bridge (the lattice's own site)", "nearest_neighbours_A": "1 W at 2.46, 1 Au at 2.47, 2 W at 2.77", "height_over_the_clean_slab's_outermost_atom_A": 1.45, "most_displaced_atom_of_the_slab": "Au, by 0.58 Å", "adatom's_Bader_charge_e": -0.12, "adatom's_Hirshfeld_moment_muB": 0.0, "change_in_the_work_function_eV": -0.17, "atoms_around_the_adatom_A": "Cu 0.00 0.00 0.00; W 0.92 1.30 -1.88; Au -1.26 -1.79 -1.13; W 1.55 -1.38 -1.84; W -1.82 1.00 -1.84; W -0.06 -0.08 -3.99"}}, "clean_surface": {"work_function_eV": {"r²SCAN+rVV10": 5.06, "PBEsol": 5.01, "RPBE": 4.8}, "top_layer's_d_band_centre_from_the_Fermi_level_eV": {"r²SCAN+rVV10": {"Au": -4.18, "W": -0.02}}}, "free_atom": {"moment_muB": {"r²SCAN+rVV10": 1.0, "PBEsol": 1.0, "RPBE": 1.0}}, "run_times": ["r²SCAN+rVV10 relaxation of a bulk metal in the DFT code (1 atoms): 9 s on 8 vCPUs (AMD EPYC).", "r²SCAN+rVV10 relaxation of a clean slab (64 atoms): 430 s on 16 vCPUs (AMD EPYC).", "search for sites and paths on the learned potential PET-MAD-S v1.6.0 (65 atoms): 1,721 s on 8 vCPUs (AMD EPYC).", "r²SCAN+rVV10 single points that steer the search in the DFT code, 7 runs (65 atoms): 78 to 348 s each on 16 vCPUs (AMD EPYC, AMD EPYC 9755, Intel Xeon, Intel Xeon 6975P-C).", "search for sites and paths on the learned potential PET-OMat-S v1.0.0, corrected to the DFT points so far (65 atoms): 351 s on 16 vCPUs (AMD EPYC).", "search for sites and paths on the learned potential PET-OMat-S v1.0.0, corrected to the DFT points so far, 2 runs (65 atoms): 269 to 270 s each on 8 vCPUs (AMD EPYC, Intel Xeon).", "r²SCAN+rVV10 points that settle a minimum, and its search for lower states, in the DFT code, 3 runs (65 atoms): 414 to 1,031 s each on 16 vCPUs (AMD EPYC, Intel Xeon).", "r²SCAN+rVV10 points that settle a saddle, and its search for lower states, in the DFT code, 2 runs (65 atoms): 880 to 889 s each on 16 vCPUs (Intel Xeon, Intel Xeon 6975P-C).", "r²SCAN+rVV10 single point of a clean slab, with the search for lower states, in the DFT code (64 atoms): 1,358 s on 16 vCPUs (Intel Xeon).", "r²SCAN+rVV10 states of a free atom in the DFT code (1 atoms): 31 s on 8 vCPUs (AMD EPYC).", "r²SCAN+rVV10 single points for the adatom's vibrations in the DFT code, 2 runs (65 atoms): 289 to 351 s each on 16 vCPUs (Intel Xeon, Intel Xeon 6975P-C).", "PBEsol relaxation of a bulk metal in the DFT code (1 atoms): 8 s on 8 vCPUs (AMD EPYC).", "PBEsol relaxation of a clean slab, 2 runs (64 atoms): 31 to 326 s each on 16 vCPUs (Intel Xeon, Intel Xeon 6975P-C).", "PBEsol single point of a clean slab, with the search for lower states, in the DFT code (64 atoms): 904 s on 16 vCPUs (Intel Xeon).", "PBEsol states of a free atom in the DFT code (1 atoms): 11 s on 8 vCPUs (AMD EPYC).", "PBEsol points that settle a minimum, and its search for lower states, in the DFT code, 2 runs (65 atoms): 285 to 663 s each on 16 vCPUs (Intel Xeon).", "PBEsol points that settle a saddle, and its search for lower states, in the DFT code, 2 runs (65 atoms): 372 to 502 s each on 16 vCPUs (Intel Xeon, Intel Xeon Platinum 8488C).", "RPBE relaxation of a bulk metal in the DFT code (1 atoms): 7 s on 8 vCPUs (AMD EPYC).", "RPBE relaxation of a clean slab, 2 runs (64 atoms): 23 to 630 s each on 16 vCPUs (AMD EPYC, Intel Xeon Platinum 8488C).", "RPBE single point of a clean slab, with the search for lower states, in the DFT code (64 atoms): 346 s on 16 vCPUs (Intel Xeon 6975P-C).", "RPBE states of a free atom in the DFT code (1 atoms): 11 s on 8 vCPUs (AMD EPYC).", "RPBE points that settle a minimum, and its search for lower states, in the DFT code, 2 runs (65 atoms): 295 to 399 s each on 16 vCPUs (AMD EPYC, Intel Xeon).", "RPBE points that settle a saddle, and its search for lower states, in the DFT code, 2 runs (65 atoms): 400 to 415 s each on 16 vCPUs (Intel Xeon)."]}